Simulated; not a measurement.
{"material": "amorphous SiO₂/largely crystalline HfO₂ with an oxide layer of Ga", "family": "dipole layers between amorphous silica and largely crystalline hafnia", "design": {"dopant": "Ga", "codopant": null, "share": 50}, "added_cations_1e14_per_cm2": {"Ga": 7.26}, "method": "Learned potentials made this structure. NEP89 quenched the two films, and PET-MAD relaxed them, and then, with every mass set to 25 u, melted the middle of the stack at 5000 K, held it at 3200 K for 4.5 ps, cooled it to 1400 K in 9 ps and then to 100 K, and relaxed it. r²SCAN at 500 eV (PAW, Γ point, dipole correction) then relaxed it for up to 12 steps, towards 0.12 eV/Å. Atoms tagged 0 stayed where the potentials put them, and those tagged 2 moved as one body. The undoped stacks' and crystalline oxides' values were calculated beforehand in the DFT code, with the same PAW files. A threshold shift is the vacuum step of a blank, which is the same stack with a layer of HfO₂, less this stack's.", "check_against_measurements": "This method missed its check: for six elements, differences between mean shifts were 0.32 V off, where 0.25 was allowed and predicting no change gives 0.44. That supports a large change's direction, and not its size. The other quantities are unchecked. No measured shift was compared for Ga.", "limits": "There is no silicon channel, gate metal or fixed charge, and the layer was put at the interface by hand. The potentials have no explicit long-range electrostatics. PET-MAD's energies favour large dipoles more than r²SCAN's do, so it probably exaggerates differences between layers. The slab's free faces can set its gap. The melt's height is fixed by an assumed volume for each oxide, which the added thickness mostly repeats.", "note": "This is one small glass. Its step scatters from glass to glass by 0.6 to 1.2 V, depending on the layer, so only the mean of many is a prediction. A state's shares are as the DFT code divides it among the atoms, and another division would give other shares.", "zero_of_the_shifts": "The blank only adds HfO₂ to HfO₂, which should shift nothing, yet its vacuum step lies 0.26 ± 0.05 V from that of the stack with no layer, for an unknown cause. So the zero of these shifts is unsure by about that much, and those from the blank were mostly more negative than the measured ones.", "threshold_shift_of_all_cells_V": {"mean": 0.137, "standard_error": 0.067, "cells": 128, "mean_from_the_stack_with_no_layer": 0.402}, "r2SCAN": {"vacuum_step_hafnia_less_silica_eV": -0.807, "slab_gap_eV": 3.651, "highest_filled_state_shares": {"Si": 0.0, "O": 0.94, "Hf": 0.05, "Ga": 0.0}, "lowest_empty_state_shares": {"Si": 0.03, "O": 0.51, "Hf": 0.21, "Ga": 0.25}, "threshold_shift_V": -0.354, "largest_force_left_eV_per_angstrom": 0.053, "dopants": {"Ga": {"effective_coordination_number": 4.11, "oxygen_bond_angstrom": 1.867, "share_of_its_oxygens_on_Si": 0.18, "share_of_its_oxygens_on_Hf": 0.86}}, "Si_O_Si_bridges": 43, "oxygens_on_one_Si": 10, "O_O_bonds": 0}, "structure_from_the_learned_potentials": {"cell_angstrom": [10.5, 10.5, 29.0], "elements": "Si Si O O Si O Si O Si Si O O O O O O Si O O Si O O Si O O O O O Si O O O O Si O O Si Si O O Si O Si Si O O Si Si O O O O O O Si O O O O O O O Si O O Si O Si Si O O Si O O O O O O Hf O Hf O O O Hf O O O O O O O Hf O O Hf O O O Hf O Hf Hf Hf Hf O Hf O Hf Hf O Hf O O O O O Hf O O Hf Hf O O Hf Hf O O O O O O O O O Hf Hf O O O Hf O Hf Hf Ga O O Ga O O O O O O Ga O Ga Ga O Ga O Ga Ga O", "tags": "01010000111000011101111001001111111001100001110001010110001110011110111022211112211121111122122211112122122121122121211221212111121112221121111211111111111111111111", "positions_angstrom": [[4.026, 0.804, 6.223], [7.92, 4.643, 13.077], [7.85, 9.579, 5.377], [7.89, 8.37, 12.214], [6.425, 9.243, 6.135], [7.815, 1.216, 8.591], [9.622, 6.257, 6.052], [5.628, 2.714, 8.87], [4.457, 9.872, 10.885], [3.004, 2.625, 10.932], [3.344, 6.176, 11.246], [0.784, 2.546, 5.532], [5.471, 4.987, 5.583], [0.204, 5.222, 5.352], [9.85, 6.064, 7.671], [4.409, 6.808, 8.734], [6.477, 1.514, 9.58], [1.537, 9.93, 9.519], [6.724, 6.075, 7.644], [5.978, 6.458, 9.025], [10.275, 4.781, 9.933], [3.626, 3.894, 10.163], [9.778, 5.856, 11.085], [9.876, 7.841, 5.705], [8.093, 5.905, 5.543], [5.42, 0.242, 9.873], [2.8, 4.302, 5.471], [1.184, 4.244, 7.545], [8.086, 8.124, 10.662], [7.161, 1.81, 11.012], [1.772, 6.369, 9.138], [2.391, 1.813, 9.627], [8.385, 3.121, 12.852], [4.808, 4.049, 9.126], [5.886, 5.047, 9.808], [3.598, 0.368, 7.756], [8.024, 10.09, 8.5], [3.201, 6.971, 9.834], [9.415, 7.248, 10.348], [4.524, 2.376, 6.067], [1.084, 0.961, 5.835], [5.212, 10.276, 5.751], [9.383, 9.387, 5.947], [10.312, 0.554, 13.359], [0.446, 5.985, 12.19], [4.309, 2.13, 11.839], [1.238, 4.073, 5.933], [2.177, 0.593, 8.545], [4.113, 4.438, 7.724], [6.308, 1.594, 13.478], [6.049, 7.687, 5.736], [3.848, 8.488, 10.338], [2.629, 0.649, 5.355], [8.282, 9.576, 9.983], [7.639, 1.754, 12.552], [6.734, 9.429, 7.737], [9.28, 9.691, 7.552], [1.032, 0.646, 7.423], [8.364, 5.433, 11.752], [1.944, 3.329, 11.93], [1.441, 8.561, 11.806], [10.432, 10.447, 5.254], [4.257, 4.004, 6.166], [8.687, 0.594, 13.013], [0.038, 7.229, 14.775], [1.573, 10.01, 11.146], [0.573, 0.552, 11.907], [0.467, 5.274, 8.565], [4.803, 1.13, 13.037], [6.759, 7.501, 9.954], [3.08, 0.087, 11.429], [6.55, 6.152, 6.05], [5.329, 9.712, 22.934], [7.794, 8.292, 21.592], [2.779, 9.835, 23.048], [3.83, 1.054, 14.29], [4.41, 4.881, 15.01], [1.081, 4.26, 14.839], [1.098, 2.484, 16.078], [10.302, 9.863, 23.091], [9.63, 1.288, 22.738], [7.062, 6.108, 16.199], [0.088, 8.13, 21.119], [1.119, 6.393, 19.296], [9.397, 4.626, 22.605], [8.195, 0.341, 17.194], [0.465, 8.932, 16.987], [7.528, 2.987, 16.135], [2.21, 0.817, 16.672], [3.71, 6.398, 18.685], [2.89, 6.493, 22.975], [7.818, 4.44, 21.421], [8.499, 2.219, 17.62], [0.394, 2.952, 22.884], [8.263, 6.318, 23.066], [6.55, 9.897, 21.365], [5.501, 7.435, 13.519], [5.267, 10.078, 12.367], [5.335, 4.797, 20.92], [1.576, 7.914, 13.659], [5.358, 1.236, 21.129], [5.102, 7.971, 18.836], [4.034, 8.175, 22.486], [1.723, 2.948, 21.359], [3.775, 10.264, 15.88], [2.546, 8.202, 21.072], [1.435, 9.898, 21.441], [4.408, 2.877, 19.323], [4.085, 0.988, 22.738], [10.367, 4.8, 18.843], [6.854, 6.277, 19.322], [9.456, 7.967, 22.643], [0.203, 6.378, 22.947], [1.539, 9.607, 19.281], [2.624, 4.74, 21.131], [1.506, 3.54, 19.2], [5.611, 1.679, 23.746], [3.323, 4.314, 18.557], [0.112, 1.163, 21.072], [8.481, 2.898, 23.447], [6.76, 6.267, 21.548], [6.436, 4.102, 19.291], [7.869, 0.808, 22.017], [5.162, 0.592, 17.276], [4.153, 4.876, 22.64], [6.292, 4.458, 15.74], [3.666, 8.749, 17.583], [6.741, 8.346, 17.723], [10.463, 1.528, 17.588], [3.31, 2.952, 22.809], [9.521, 6.318, 17.522], [5.289, 7.901, 20.847], [5.436, 4.435, 17.617], [5.382, 6.704, 22.922], [2.564, 1.084, 21.217], [1.517, 6.402, 21.377], [10.144, 5.466, 15.638], [5.693, 9.908, 19.535], [5.842, 4.231, 23.426], [10.485, 4.728, 20.93], [1.95, 7.69, 17.984], [0.245, 1.642, 14.467], [6.732, 8.852, 13.738], [6.671, 2.745, 22.507], [9.836, 8.822, 15.53], [2.73, 6.078, 13.649], [1.748, 6.269, 16.577], [7.746, 6.786, 17.713], [5.667, 9.738, 15.231], [2.81, 8.839, 14.798], [10.254, 3.837, 16.973], [8.069, 8.795, 15.262], [0.149, 9.604, 14.032], [8.695, 5.08, 14.41], [2.052, 5.126, 12.077], [2.742, 3.657, 16.766], [4.705, 5.886, 13.462], [2.651, 5.083, 15.448], [8.484, 4.059, 18.849], [5.29, 1.208, 19.043], [6.959, 2.132, 19.047], [6.72, 9.976, 16.742], [0.937, 0.037, 17.877], [6.333, 4.741, 13.463]]}, "structure_after_r2SCAN": {"cell_angstrom": [10.5, 10.5, 29.0], "elements": "Si Si O O Si O Si O Si Si O O O O O O Si O O Si O O Si O O O O O Si O O O O Si O O Si Si O O Si O Si Si O O Si Si O O O O O O Si O O O O O O O Si O O Si O Si Si O O Si O O O O O O Hf O Hf O O O Hf O O O O O O O Hf O O Hf O O O Hf O Hf Hf Hf Hf O Hf O Hf Hf O Hf O O O O O Hf O O Hf Hf O O Hf Hf O O O O O O O O O Hf Hf O O O Hf O Hf Hf Ga O O Ga O O O O O O Ga O Ga Ga O Ga O Ga Ga O", "tags": "01010000111000011101111001001111111001100001110001010110001110011110111022211112211121111122122211112122122121122121211221212111121112221121111211111111111111111111", "positions_angstrom": [[4.026, 0.804, 6.223], [7.668, 4.548, 13.026], [7.85, 9.579, 5.377], [7.727, 8.3, 12.202], [6.425, 9.243, 6.135], [7.815, 1.216, 8.591], [9.622, 6.257, 6.052], [5.628, 2.714, 8.87], [4.354, 9.833, 10.828], [2.932, 2.614, 10.92], [3.216, 6.119, 11.226], [0.784, 2.546, 5.532], [5.471, 4.987, 5.583], [0.204, 5.222, 5.352], [9.85, 6.064, 7.671], [4.339, 6.768, 8.708], [6.433, 1.484, 9.563], [1.52, 9.9, 9.46], [6.724, 6.075, 7.644], [5.915, 6.454, 8.997], [10.222, 4.741, 9.894], [3.619, 3.858, 10.173], [9.591, 5.754, 11.036], [9.876, 7.841, 5.705], [8.093, 5.905, 5.543], [5.344, 0.218, 9.849], [2.8, 4.302, 5.471], [1.184, 4.244, 7.545], [7.965, 8.104, 10.649], [7.026, 1.791, 11.02], [1.712, 6.366, 9.114], [2.358, 1.803, 9.614], [8.183, 3.025, 12.941], [4.792, 4.033, 9.131], [5.846, 5.057, 9.802], [3.598, 0.368, 7.756], [8.024, 10.09, 8.5], [3.138, 6.932, 9.818], [9.237, 7.159, 10.325], [4.524, 2.376, 6.067], [1.084, 0.961, 5.835], [5.212, 10.276, 5.751], [9.383, 9.387, 5.947], [10.108, 0.416, 13.233], [0.257, 5.941, 12.142], [4.168, 2.063, 11.865], [1.238, 4.073, 5.933], [2.177, 0.593, 8.545], [4.113, 4.438, 7.724], [6.119, 1.456, 13.489], [6.049, 7.687, 5.736], [3.753, 8.448, 10.285], [2.629, 0.649, 5.355], [8.249, 9.552, 9.984], [7.451, 1.671, 12.567], [6.734, 9.429, 7.737], [9.28, 9.691, 7.552], [1.032, 0.646, 7.423], [8.191, 5.25, 11.664], [1.817, 3.301, 11.853], [1.297, 8.47, 11.697], [10.432, 10.447, 5.254], [4.257, 4.004, 6.166], [8.501, 0.492, 12.898], [-0.331, 7.085, 14.622], [1.47, 9.932, 11.086], [0.427, 0.448, 11.815], [0.467, 5.274, 8.565], [4.611, 1.017, 13.035], [6.627, 7.55, 9.913], [2.969, 0.012, 11.406], [6.55, 6.152, 6.05], [4.733, 9.358, 22.808], [7.199, 7.938, 21.465], [2.184, 9.481, 22.921], [3.602, 0.902, 14.253], [4.049, 4.58, 14.856], [0.751, 4.092, 14.749], [0.732, 2.316, 16.014], [9.706, 9.509, 22.964], [9.035, 0.935, 22.611], [6.634, 5.742, 16.122], [-0.517, 7.75, 20.978], [0.684, 6.005, 19.153], [8.802, 4.272, 22.478], [7.744, -0.022, 17.301], [0.079, 8.72, 16.84], [7.118, 2.62, 16.031], [1.835, 0.627, 16.622], [3.223, 6.124, 18.568], [2.295, 6.139, 22.849], [7.223, 4.087, 21.294], [8.029, 1.869, 17.551], [-0.202, 2.598, 22.758], [7.668, 5.964, 22.939], [5.955, 9.543, 21.238], [5.259, 7.228, 13.305], [5.122, 9.99, 12.325], [4.728, 4.473, 20.767], [1.237, 7.75, 13.532], [4.763, 0.882, 21.002], [4.62, 7.662, 18.698], [3.438, 7.821, 22.36], [1.128, 2.594, 21.232], [3.389, 10.054, 15.796], [1.951, 7.848, 20.945], [0.84, 9.544, 21.315], [3.91, 2.552, 19.188], [3.49, 0.635, 22.612], [9.862, 4.477, 18.718], [6.362, 5.954, 19.228], [8.86, 7.614, 22.516], [-0.392, 6.024, 22.82], [0.982, 9.313, 19.169], [2.028, 4.386, 21.004], [0.976, 3.164, 19.095], [5.016, 1.325, 23.62], [2.807, 4.048, 18.588], [-0.491, 0.82, 20.944], [7.886, 2.544, 23.32], [6.164, 5.913, 21.422], [5.951, 3.773, 19.193], [7.274, 0.454, 21.89], [4.783, 0.326, 17.161], [3.558, 4.522, 22.514], [5.862, 4.097, 15.684], [3.187, 8.502, 17.496], [6.247, 7.989, 17.569], [10.01, 1.285, 17.408], [2.714, 2.599, 22.683], [9.088, 6.078, 17.456], [4.699, 7.579, 20.723], [4.989, 4.11, 17.514], [4.786, 6.351, 22.796], [1.968, 0.73, 21.091], [0.921, 6.048, 21.251], [9.858, 5.334, 15.572], [5.202, 9.574, 19.384], [5.246, 3.877, 23.3], [9.903, 4.395, 20.804], [1.476, 7.455, 17.926], [0.036, 1.484, 14.347], [6.401, 8.68, 13.63], [6.075, 2.392, 22.38], [9.486, 8.654, 15.362], [2.467, 5.97, 13.607], [1.341, 6.135, 16.41], [7.296, 6.468, 17.622], [5.257, 9.42, 15.144], [2.469, 8.675, 14.665], [9.852, 3.637, 16.837], [7.706, 8.678, 15.192], [-0.145, 9.445, 13.888], [8.406, 5.092, 14.326], [1.864, 5.088, 12.005], [2.313, 3.528, 16.74], [4.445, 5.686, 13.392], [2.314, 4.913, 15.361], [7.985, 3.742, 18.703], [4.815, 0.896, 18.935], [6.481, 1.814, 19.009], [6.332, 9.636, 16.642], [0.511, -0.188, 17.745], [6.063, 4.565, 13.355]]}, "run_times": ["melt and quench of 2 cells with the learned potential PET-MAD, 64 runs (164 atoms): 2,658 to 6,344 s each on 4 vCPUs (AMD EPYC, Intel Xeon).", "r²SCAN relaxation, 128 runs (164 atoms): 89 to 1,094 s each on 16 vCPUs (AMD EPYC, Intel Xeon).", "HSE06 single point, 4 runs (164 atoms): 358 to 728 s each on 16 vCPUs (AMD EPYC, Intel Xeon)."]}